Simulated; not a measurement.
{"formula": "HoRhIn5", "space_group": "P4/mmm", "property": "optical response and colour of a metal", "method": {"name": "r²SCAN", "program": "our DFT code", "known_error": "In our tests on 21 metals, its reflectance near 633 nm missed the measured one by 4 percentage points in the median, but by 19 to 28 in copper, TiN and AuAl₂, and in an earlier test by 38 in VN."}, "notes": ["The spectrum is that of independent particles, without local fields or spin–orbit coupling. The free electrons' damping isn't calculated, but taken as 0.1 eV. The transitions between bands are smeared by 0.1 eV, and their lifetimes, which would smooth peaks and dips, are left out.", "A reflectance is a flat surface's at normal incidence, and the colour is that of its mirror reflection in daylight. They and ε are means over polarisations. The film is free-standing and has that mean ε, and the sunlight is AM1.5G. The sphere is far smaller than the wavelength, and a value for a range is a mean over photon energy.", "The 4f electrons of Ho are held in the core, so every transition from or to them is missing.", "The lowest plasmon is taken as the first energy at which ε₁ rises through zero with an ε₂ under 2, or under 5 if that zero is sharp. The strongest peak of energy loss can lie far higher. Over 8 eV ε₁ often grazes zero, so the plasmon can be many eV wide, and another zero could have counted. Its energy hasn't been tested against measurement.", "The remaining notes are on the crystal's structure and ground state.", "Ho is calculated as trivalent, with its 4f electrons held in the core, so their moment and levels are left out. Its PAW file is pslibrary's, regenerated with an added f projector that was set by agreement with VASP."], "structure": {"cell": {"a": 4.618, "c": 7.416}, "sites": [["Ho", "1a", 0, 0, 0], ["Rh", "1b", 0, 0, 0.5], ["In", "1c", 0.5, 0.5, 0], ["In", "4i", 0, 0.5, 0.3005]], "relaxed_in": "r²SCAN", "starting_structure": "a calculated one from the Materials Project"}, "values": {"unscreened_plasma_energy_of_free_electrons_eV": 4.96, "least_unscreened_plasma_energy_over_polarisations_eV": 4.2, "polarisation_of_plasmon_and_onset": "across c", "lowest_plasmon_eV": 12.4, "interband_onset_eV": null, "reflectance_percent": {"450 nm": 60, "550 nm": 58, "633 nm": 59, "650 nm": 59}, "permittivity_at_633_nm": {"ε1": -1.2, "ε2": 25}, "interband_ε2": {"0.5 eV": 33, "0.75 eV": 32, "1 eV": 30, "1.25 eV": 25, "1.5 eV": 26, "2 eV": 25, "3 eV": 13, "5 eV": 6.6}, "plasmonic_quality_−ε1/ε2_at_633_nm": 0.05, "colour_CIELAB": {"L*": 81, "a*": 0, "b*": -2, "C*": 2}, "sunlight_absorbed_by_an_opaque_piece_percent": 39, "daylight_through_a_10_nm_film_percent": 18, "width_of_hyperbolic_range_eV": 0.0, "absorption_of_a_small_sphere_in_water_um2_per_um3": {"400 to 700 nm": 14, "700 to 1350 nm": 5.0}, "mean_interband_ε2_from_800_to_2500_nm": 29}, "ground_state": {"method": "r²SCAN", "program": "our DFT code", "energy_above_hull_meV_per_atom": 0, "magnetic_order_without_4f_moments": "none"}, "notes_on_the_results": {"notes": ["The free electrons' plasma energy is 4.96 eV (5.3 across c and 4.2 along c). The plasmon is given for light polarised across c, where the crystal conducts best. With the transitions between bands, the lowest plasmon lies at 12.40 eV, where that polarisation's ε₁ rises through zero and ε₂, with the free electrons' part, is 0.49.", "For light polarised across c, the ε₂ of the transitions between bands is already over 1 at 0.3 eV, the lowest energy that is looked at, so no onset is given. A clear window, in which it stays under 1 just above the plasmon, is looked for only where the plasmon lies under 5 eV.", "At 633 nm, by axis, ε is −3.6 + 21i across c and 3.6 + 33i along c.", "The absorption of a small sphere of it in water has no strong, clear peak between 0.5 and 5 eV, but rises to 79 μm² per μm³ by 5 eV. The sphere's plasmon needs ε₁ near −3.5 and a small ε₂.", "From 0.84 eV to 2.16 eV, ε₁ is negative for one polarisation and positive for another. But to count as hyperbolic it has to be larger in size than ε₂ in both, and no such range is 0.05 eV wide. Within that stretch it comes nearest at 1.88 eV, where ε is −3.8 + 23i across c and 6.1 + 34i along c."]}, "run_times": {"this_property": ["Our DFT code, r²SCAN single point with independent-particle optics (7 atoms, 384 k-points, 55 empty bands): 13 min on 4 vCPUs (AMD EPYC)."]}}